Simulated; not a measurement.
{"title": "Cl* + H* → HCl(g), at two bonded surface atoms (Si–Cl and C–H) on otherwise H-covered 4H-SiC(11-20)", "sort": "recombinative desorption", "process": "epitaxy on 4H-SiC from the vapour, or its doping, pretreatment or contamination", "equation": "Cl* + H* → HCl(g)", "surface": "H-covered 4H-SiC(11-20): the unreconstructed a-plane. Each dangling bond bears H, except at the reacting site. The site is two bonded surface atoms (Si and C), of which the first bears Cl and the second H. In the equation, * marks a group on the surface.", "series": [{"series": "recombinative desorption, as the face changes (reaction: Cl* + H* → HCl(g); crystal: 4H-SiC; cover of the other sites: H)", "what_changes": "the face", "here": "(11-20), at two bonded surface atoms (Si–Cl and C–H)"}, {"series": "recombinative desorption, as the reaction changes (crystal: 4H-SiC; face: (11-20); cover of the other sites: H; site: two bonded surface atoms)", "what_changes": "the reaction", "here": "Cl* + H* → HCl(g), at two bonded surface atoms (Si–Cl and C–H)"}], "method": {"slab": "The slab has 5 atomic layers, and was built at the bulk's r²SCAN+rVV10 lattice constants. Its lowest layer is held, as is the underside's ending of H. The top's reconstruction and cover were chosen, and weren't tested against others. For this record DFT relaxed all but the 32 held atoms of the slab's 112 (Si₄₀C₄₀H₃₁Cl), in a periodic cell of 10.65 by 10.07 Å at 90° (1.07 nm²) that is 22.5 Å high.", "dft": "Plane-wave PAW DFT in our DFT code, with a cutoff of 510 eV (around which the plane waves fade out), a 2×2 mesh of k-points shifted from Γ by 0.5 and 0.5 of a step, Gaussian smearing of 0.02 eV and a dipole correction. Each gas is one molecule in a box, at the same cutoff. Structures were converged on r²SCAN+rVV10's own forces, to 0.03 eV/Å unless a doubt says otherwise, by our optimiser, in which a learned potential only chooses the next point. Each energy is then a single point with a search for lower electronic states, magnetic ones included. The values in HSE06-D3(BJ), rev-vdW-DF2, RPBE and ωB97M-V are such single points on r²SCAN+rVV10's structures, and not those methods' own minima or saddles. RPBE has no dispersion term, so can put a state that dispersion binds, as it does a large adsorbed molecule, far too high.", "search": "Paths were searched with the potential PET-MAD (PET-MAD-S 1.6, learned from r²SCAN without spin), with D3(BJ) added. From 3 choices of reacting atoms it relaxed 95 poses with the bonds half made, tried to climb from 3 of them to saddles, and drove the bonds from 10 other starts, and found 10 paths, repeats included. 2 of the lowest paths were then tried in DFT. The record gives one that runs downhill from the gas if there is one, and otherwise the lowest, preferring those without side reactions. A lower path, or another reaction altogether, may exist.", "zero_point_terms": "They are harmonic, from the vibrations of 10 atoms at and around the reacting bonds, with all the others held. Each is for r²SCAN+rVV10's own states, and needn't suit a method whose value is between others."}, "known_errors": ["This sort of step missed our check against measurements. Against 6 measured barriers to the desorption of H₂ from Si, Ge and diamond, and of HCl and HBr from Ge, with zero-point terms added and the lowest of our mechanisms for each, r²SCAN+rVV10 was off by 0.33 eV on average (15% of their mean size), and too high in 4. On the same structures the error was 0.34 eV (15%) in HSE06-D3(BJ), 0.43 eV (19%) in rev-vdW-DF2, 0.49 eV (21%) in RPBE. Of 8 differences over 0.3 eV between those cases, r²SCAN+rVV10 had the right sign in 8, and was off by 0.63 eV (39%) on average. Most of the references rest on desorption peaks with an assumed prefactor, and are uncertain by about 15%. The largest misses, on diamond, are each for one mechanism. ", "In 94 random steps of this kind, a second search with two to four times the tries found a path more than 0.1 eV lower, or one with no barrier, in 6, where barriers averaged 1.0 eV. Six slower ones hadn't ended, and neither search can find a mechanism that wasn't among its routes.", "On our structures, mostly of non-metals, VASP's single points repeated 133 of r²SCAN+rVV10's barriers to 0.008 eV on average (1% of their mean size), and 159 reaction energies to 0.012 eV (1%). A finer k-mesh moved such values by under 0.01 eV on average (under 1%), and by 0.17 eV at most.", "Energies are electronic ones, extrapolated to no smearing, with no zero-point, thermal or entropy terms and no spin–orbit coupling. They hold for this slab and coverage, and the slab's size wasn't varied for this case."], "reacting_bonds": {"site_and_mechanism": "the two groups join and leave", "bonds_to_form": ["Cl112–H111"], "bonds_to_break": ["C8–H111"], "pairs_that_the_search_drew_together": ["C8–Cl112"], "bonds_free_to_break_or_stay": ["Si9–Cl112"]}, "outcome": "No saddle was found. The atoms were dragged into the product's bonding, and fell out of it when they were let go. So as far as it was followed, the step needs only the rise to the products apart. The rest of the way to the gas wasn't calculated.", "values": [{"quantity": "rise with no saddle", "definition": "The energy of the products apart less that of the surface before the step. r²SCAN+rVV10 found no saddle on the way. The other methods didn't test for one.", "eV": {"r²SCAN+rVV10": 4.06, "HSE06-D3(BJ)": 4.14, "rev-vdW-DF2": 3.82, "RPBE": 3.26, "ωB97M-V": 4.15}, "agreement": "The slab's 4 methods with dispersion span 0.33 eV, or 8% of r²SCAN+rVV10's value.", "zero_point_term_to_add_eV": {"r²SCAN+rVV10": -0.18}}, {"quantity": "reaction energy", "definition": "The energy of the products apart less that of the surface before the step. It's negative where the step releases energy. The surface after is the lowest of 2 relaxed forms.", "eV": {"r²SCAN+rVV10": 4.06, "HSE06-D3(BJ)": 4.14, "rev-vdW-DF2": 3.82, "RPBE": 3.26, "ωB97M-V": 4.15}, "agreement": "The slab's 4 methods with dispersion agree on the sign, and span 0.33 eV, or 8% of r²SCAN+rVV10's value. RPBE, without dispersion, has the same sign as r²SCAN+rVV10.", "zero_point_term_to_add_eV": {"r²SCAN+rVV10": -0.18}}], "states": {"about": "All of these are r²SCAN+rVV10's, unless a key names another method. An atom's number is its place in the cell, and a bonded neighbour is any atom within about 1.3 times the sum of the covalent radii, which at a saddle can be a mere contact. Energies count from the surface before the step, with any arriving gas far away. Stiff vibrations are the harmonic ones above 1300 cm⁻¹, of the atoms around the reacting bonds alone. A slab's gap and edges are those of the whole thin slab at its k-points, surface states and underside included, so they aren't the material's own. Those points omit Γ, so they can overstate even the slab's gap, and serve only to compare states. Where a molecule has no bound empty level, its LUMO is a state of its box. The dipole is the whole cell's, and is positive where its positive end is on top.", "in_order": [{"state": "the surface before the step", "is": "a minimum", "energy_eV": 0.0, "lengths_Å": {"Cl112–H111": 3.18, "C8–H111": 1.1, "C8–Cl112": 3.14, "Si9–Cl112": 2.1}, "stiff_vibrations_per_cm": [2171, 3025, 3047], "bonded_neighbours_Å": {"C8": "H111 1.10, Si9 1.85, Si6 1.87, Si26 1.88", "Si9": "C8 1.85, C11 1.86, C23 1.87, Cl112 2.10", "H111": "C8 1.10", "Cl112": "Si9 2.10"}, "bader_charges_e": {"C8": -2.22, "Si9": 2.92, "H111": 0.04, "Cl112": -0.79}, "gap_eV": {"r²SCAN+rVV10": 3.95, "HSE06-D3(BJ)": 4.55}, "band_edges_from_the_vacuum_eV": {"r²SCAN+rVV10": {"highest_filled": -5.85, "lowest_empty": -1.9}, "HSE06-D3(BJ)": {"highest_filled": -6.25, "lowest_empty": -1.7}}, "dipole_e_Å": -0.15}, {"state": "the path's start", "is": "a minimum", "energy_eV": 0.0, "lengths_Å": {"Cl112–H111": 3.17, "C8–H111": 1.1, "C8–Cl112": 3.14, "Si9–Cl112": 2.1}}, {"state": "the path's end", "is": "no minimum, but the point to which the atoms were dragged", "energy_eV": 3.82, "lengths_Å": {"Cl112–H111": 1.28, "C8–H111": 3.18, "C8–Cl112": 4.16, "Si9–Cl112": 4.11}}, {"state": "the surface after the step", "is": "a minimum", "stiff_vibrations_per_cm": [2136, 3045], "bonded_neighbours_Å": {"C8": "Si9 1.73, Si6 1.82, Si26 1.84", "Si9": "C8 1.73, C11 1.83, C23 1.83"}, "bader_charges_e": {"C8": -2.76, "Si9": 2.71}, "gap_eV": {"r²SCAN+rVV10": 2.03, "HSE06-D3(BJ)": 2.71}, "band_edges_from_the_vacuum_eV": {"r²SCAN+rVV10": {"highest_filled": -5.06, "lowest_empty": -3.02}, "HSE06-D3(BJ)": {"highest_filled": -5.43, "lowest_empty": -2.73}}, "dipole_e_Å": -0.06}, {"state": "the leaving gas", "is": "a molecule of HCl", "lengths_Å": {"Cl112–H111": 1.28}, "stiff_vibrations_per_cm": [2972], "bonded_neighbours_Å": {"H111": "Cl112 1.28", "Cl112": "H111 1.28"}, "bader_charges_e": {"H111": 0.29, "Cl112": -0.29}, "homo_lumo_gap_eV": {"r²SCAN+rVV10": 7.77, "HSE06-D3(BJ)": 8.28}}]}, "structures": {"about": "Positions in Å of the reacting groups and the atoms that hold them, with the vacuum along +z. The slab is periodic in its plane, so two bonded atoms may be printed a cell apart. The minima and saddles are r²SCAN+rVV10's.", "the path's start": "Si6 6.22 2.52 13.33; C8 6.20 4.39 13.31; Si9 4.48 5.08 13.33; C11 4.46 6.93 13.31; C23 3.55 4.41 11.85; Si26 7.11 5.04 11.80; H111 6.72 4.74 14.21; Cl112 3.71 4.57 15.22", "the surface after the step": "Si6 6.22 2.56 13.34; C8 6.20 4.38 13.32; Si9 4.65 5.11 13.07; C11 4.46 6.91 13.30; C23 3.52 4.39 11.82; Si26 7.11 5.04 11.86"}, "run_times": ["relaxations with the learned potential PET-MAD and D3(BJ) (112 atoms): 28 s on 8 vCPUs (AMD EPYC).", "search for the step's paths with the learned potential PET-MAD and D3(BJ) (112 atoms): 1,658 s on 16 vCPUs (AMD EPYC).", "r²SCAN+rVV10 relaxation in our DFT code, with the learned potential PET-MAD choosing the steps, 3 runs (110 to 112 atoms): 44 to 88 s each on 16 vCPUs (AMD EPYC, Intel Xeon).", "r²SCAN+rVV10 single point in our DFT code, with a search for lower electronic states, 6 runs (110 to 112 atoms): 64 to 259 s each on 16 vCPUs (AMD EPYC, AMD EPYC 9755, Intel Xeon).", "r²SCAN+rVV10 search for saddles and their ends in our DFT code, with the learned potential PET-MAD choosing the steps (112 atoms): 3,429 s on 16 vCPUs (AMD EPYC 9755).", "r²SCAN+rVV10 relaxation of a molecule in our DFT code, with the learned potential PET-MAD choosing the steps (2 atoms): 14 s on 8 vCPUs (Intel Xeon).", "r²SCAN+rVV10 single point of a molecule in our DFT code, with a search for lower electronic states (2 atoms): 30 s on 8 vCPUs (Intel Xeon).", "rev-vdW-DF2 single point of a molecule in our DFT code, with a search for lower electronic states (2 atoms): 19 s on 8 vCPUs (Intel Xeon).", "RPBE single point of a molecule in our DFT code, with a search for lower electronic states (2 atoms): 22 s on 8 vCPUs (Intel Xeon).", "HSE06-D3(BJ) single point of a molecule in our DFT code, with a search for lower electronic states (2 atoms): 18 s on 8 vCPUs (Intel Xeon).", "ωB97M-V single point of a molecule in our DFT code, with a search for lower electronic states (2 atoms): 75 s on 8 vCPUs (Intel Xeon).", "rev-vdW-DF2 single point in our DFT code, with a search for lower electronic states, 2 runs (110 to 112 atoms): 36 to 53 s each on 16 vCPUs (AMD EPYC).", "RPBE single point in our DFT code, with a search for lower electronic states, 2 runs (110 to 112 atoms): 26 to 32 s each on 16 vCPUs (AMD EPYC).", "HSE06-D3(BJ) single point in our DFT code, with a search for lower electronic states, 2 runs (110 to 112 atoms): 294 to 383 s each on 16 vCPUs (AMD EPYC, Intel Xeon).", "ωB97M-V single point in our DFT code, with a search for lower electronic states, 2 runs (110 to 112 atoms): 814 to 930 s each on 16 vCPUs (AMD EPYC).", "r²SCAN+rVV10 force constants by finite differences in our DFT code, 2 runs (110 to 112 atoms): 369 to 1,389 s each on 16 vCPUs (AMD EPYC, Intel Xeon).", "r²SCAN+rVV10 force constants by finite differences in our DFT code (2 atoms): 41 s on 8 vCPUs (Intel Xeon)."]}